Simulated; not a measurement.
{"formula": "KLiNpBr6", "space_group": "P-31c", "property": "band gap", "method": {"name": "HSE06, without phonons or spin–orbit coupling", "program": "dft", "known_error": "We have no test on such magnets, and in our tests on four magnetic dioxides of actinides HSE06 missed the measured gap by 0.3 eV on average."}, "notes": ["Whether the gap is direct is judged in the zone of the magnetic cell, which is twice as large as the crystal's primitive cell and folds its bands.", "Spin–orbit coupling, which is left out, splits a partly filled f shell, and may change this gap markedly.", "The remaining notes are on the crystal's structure and ground state.", "A partly filled 5f shell has several states in r²SCAN, and a calculation can end in one that is up to 0.1 eV per atom above the lowest, with another gap and another ranking of the magnetic orders.", "The ground state's moments on neptunium are the spins alone, without the orbital moments that spin–orbit coupling brings. The real moments on neptunium, and their order, may be quite different, or they may vanish.", "r²SCAN puts the filled 5f levels of neptunium too high and the empty ones too low, so the real gap may be much wider than r²SCAN's, as it was by 1.5 to 2 eV in our tests of three dioxides.", "r²SCAN+rVV10 can choose the wrong magnetic order, or give one to a crystal that really has none."], "caution": "The crystal's structure or ground state is in some doubt; see the notes after the results.", "structure": {"cell": {"a": 7.083, "c": 13.866}, "sites": [["K", "2b", 0, 0, 0], ["Li", "2c", "1/3", "2/3", 0.25], ["Np", "2d", "2/3", "1/3", 0.25], ["Br", "12i", -0.0029, 0.3661, 0.6355]], "relaxed_in": "r²SCAN+rVV10", "starting_structure": "a calculated one from the Alexandria database"}, "values": {"band_gap_eV": 3.18, "gap_type": "indirect, but nearly direct", "least_direct_gap_eV": 3.19, "band_gap_with_spin_orbit_eV": null}, "ground_state": {"method": "r²SCAN+rVV10", "program": "dft", "energy_above_hull_meV_per_atom": 23, "band_gap_eV": 1.73, "band_gap_with_spin_orbit_eV": 1.54, "magnetic_order": "antiferromagnetic", "kind_of_order_is_decided_in_this_method": false}, "notes_on_the_results": {"notes": ["HSE06 with spin–orbit coupling isn't set up here for magnets. The change that the coupling makes in r²SCAN+rVV10 would leave a gap of 2.99 eV, but what it does to this partly filled shell there needn't hold in HSE06.", "The remaining notes are on the crystal's structure and ground state.", "The magnetic order is undecided, since the states that were compared may fill their orbitals differently.", "The ground state's band edges weren't searched for again with spin–orbit coupling, so its gap with that may be too wide."]}, "run_times": {"this_property": ["HSE06 single point with band energies, 2 runs (36 atoms, 9 k-points, bands at 9 k-points, spin-polarised): 2.6 to 3.9 h each on 32 vCPUs (Intel Xeon).", "PBEsol+U single point, with its SCF unconverged (36 atoms, 4 k-points, spin-polarised): 3.3 min on 4 vCPUs (Intel Xeon).", "PBEsol+U single point, 2 runs (36 atoms, 4 k-points, spin-polarised): 60 s to 9.1 min each on 4 vCPUs (Intel Xeon).", "PBEsol+U search for the lowest filling of the orbitals (36 atoms, 4 k-points, spin-polarised, light settings): 14 min on 4 vCPUs (Intel Xeon).", "Together these used 209 vCPU-hours."]}}